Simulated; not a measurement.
{"conductor": "RuAl (CsCl type)", "boundary": "Σ3 (112)[1-10] symmetric tilt boundary", "disorientation_deg": 60.0, "guest": "Cu in place of Al", "series": ["The resistance that guests add to the Σ3 (112)[1-10] symmetric tilt boundary of RuAl (CsCl type)", "The resistance that Cu adds to conductors' grain boundaries"], "method": "Landauer transmission at zero bias between two semi-infinite perfect crystals, from plane-wave PAW DFT in our DFT code, in r²SCAN, PBEsol and LAK (the meta-GGA of Lebeda, Aschebrock and Kümmel), all on one structure. The junction's potential comes from a slab of 78 atoms, with about 15 Å or more of each crystal, k-points that span 38 Å or more, a Gaussian smearing of 0.1 eV and no search for lower electronic states. Each crystal's potential comes from a bulk run of its own. The plane waves fade out smoothly around 450 eV in r²SCAN, 360 eV in PBEsol and 570 eV in LAK. The conductance per area, G, is averaged over the electrons' energies at 300 K, with the atoms at rest, and is summed over 762 inequivalent k-points in r²SCAN, which the program refined. With G₁ and G₂ the perfect crystals' ballistic conductances, the specific resistance is 1/G − (1/G₁ + 1/G₂)/2, a formula that takes the arriving electrons' directions to be randomised. 1 fΩ m² is 10⁻¹⁵ Ω m². Those sizes and methods are of the cell with 4.59 guests per nm². The clean boundary has the same cutoffs, in its own repeat.", "structure_found_by": "The clean boundary is flat, ordered and at 0 K. 1,492 trials on interatomic potentials, ranked by the learned potential PET-MAD, proposed its forms, at the crystal's own composition. r²SCAN relaxed the best in a periodic bicrystal, whose boundaries are about 14 Å apart, and this is the lowest that ended soundly, or the simplest that ties with it. It was then set between two perfect crystals at r²SCAN's lattice, which were held at the offset of that bicrystal's grains, and r²SCAN relaxed the 18 Å between them again, in a slab with about 7 Å or more of each. At 1.15 guests per nm², a learned potential proposed the guest's sites, r²SCAN relaxed 4 of them, and the lowest sound one was taken. Each denser cell starts from that site in a smaller repeat, with no new search, so it needn't be the lowest form at its coverage, and whether it would form wasn't calculated. Every cell was relaxed as a bicrystal with guests at one of its two boundaries, whose grains could part and slide, and then between perfect crystals as the clean one was. The guests are an ordered array, and not a random one. The dilute guest had no moment over 0.1 μB, so no cell has spin.", "tests": "On 15 ordered grain boundaries in 11 conductors, 25 Å of each crystal in the slab changed the resistance by at most 0.5%. Relaxing a region about 10 Å thicker around each of those boundaries changed its resistance by at most 2%. As a second code, SIESTA with TBtrans repeated 200 of our smaller ordered boundaries in PBEsol, on the same structures and by the same formula. Of those, 95 had a guest, and 183 were drawn at random. It gave no result on 2 more. Our DFT code's whole resistance differed from SIESTA's by a median 1.3%, and by at most 20%. In seven null tests, in which the guest was the host's own atom in a shaken supercell, the resistance came within 1.5% of the clean boundary's, and our margin for a real change is twice that. Without the refined run, what the guests add in the main method moved by a median 0.2% of the clean boundary's resistance, and by at most 3%, in 51 cells of 19 cases. A null test at copper's coherent twin was then 3.6% off, so without that run the margin is 7% at a boundary that reflects under a tenth.", "lab_check": "We found no usable measurement of what a known amount of an impurity adds to a boundary's resistance. On elemental metals' clean boundaries this method missed its lab check, as in earlier studies, since real polycrystals resisted up to several times as much.", "doubts": ["Some of these results are doubtful; see the notes after them."], "the_dilute_site": {"about": "In r²SCAN, PBEsol and RPBE, on r²SCAN's structures, scaled to each method's lattice, at a fixed length and at 0 K. A negative energy favours the boundary over the guest's lowest such site in the bulk. In 20 tests, twice the area moved such an energy by about 0.04 eV on average (3 to 6% of the mean size), and by 0.2 eV at most. The lab check above isn't of these energies.", "sort": "in place of Al", "distance_from_the_boundary's_plane_A": 1.23, "segregation_energy_eV": {"r²SCAN": -0.35, "PBEsol": -0.33, "RPBE": -0.34}}, "by_coverage": [{"guests_per_nm2": 1.15, "guests'_spacing_along_their_rows_and_between_those_A": [9.9, 8.8], "doubts": ["Some of these results are doubtful; see the notes after them."], "results": {"r²SCAN": {"specific_resistance_fOhm_m2": 0.725, "conductance_per_fOhm_m2": 0.6849, "perfect_crystal's_ballistic_conductance_per_fOhm_m2": 1.36, "percent_of_channels_reflected": 49.7, "program's_estimate_of_the_k_sum's_error_in_the_conductance_percent": 0.9}, "PBEsol": {"specific_resistance_fOhm_m2": 0.685, "conductance_per_fOhm_m2": 0.7051, "perfect_crystal's_ballistic_conductance_per_fOhm_m2": 1.36, "percent_of_channels_reflected": 48.3, "program's_estimate_of_the_k_sum's_error_in_the_conductance_percent": 0.9}, "LAK": {"specific_resistance_fOhm_m2": 0.777, "conductance_per_fOhm_m2": 0.6621, "perfect_crystal's_ballistic_conductance_per_fOhm_m2": 1.36, "percent_of_channels_reflected": 51.4, "program's_estimate_of_the_k_sum's_error_in_the_conductance_percent": 0.8}}, "clean_boundary's_specific_resistance_fOhm_m2": {"r²SCAN": 0.655, "PBEsol": 0.622, "LAK": 0.697}, "added_resistance_fOhm_m2": {"r²SCAN": 0.07, "PBEsol": 0.063, "LAK": 0.08}, "added_as_percent_of_the_clean": {"r²SCAN": 11, "PBEsol": 10, "LAK": 11}, "agreement": "All 3 methods with a value have it raise the resistance, by 10% to 11%.", "in_r²SCAN": {"guest's_neighbours_within_1.25_times_its_shortest_bonds_A": {"Al": [2.53, 2.87, 2.87, 3.02, 3.04, 3.04], "Ru": [2.56, 2.56, 2.57, 2.57, 2.6, 2.65, 2.65]}, "widening_over_the_clean_boundary_A": -0.02, "grains'_slide_from_the_start_A": 0.02, "largest_change_in_a_distance_under_3.5_A_from_the_start_A": 0.01, "guest's_Bader_charge_e": -0.11}, "notes_on_the_results": {"doubts": ["In r²SCAN and PBEsol and LAK this cell or the clean one lacks the second, refined self-consistent run, so their difference is less sure."]}}, {"guests_per_nm2": 2.29, "guests'_spacing_along_their_rows_and_between_those_A": [6.7, 6.5], "doubts": ["Some of these results are doubtful; see the notes after them."], "results": {"r²SCAN": {"specific_resistance_fOhm_m2": 0.806, "conductance_per_fOhm_m2": 0.6504, "perfect_crystal's_ballistic_conductance_per_fOhm_m2": 1.37, "percent_of_channels_reflected": 52.4, "program's_estimate_of_the_k_sum's_error_in_the_conductance_percent": 0.9}, "PBEsol": {"specific_resistance_fOhm_m2": 0.763, "conductance_per_fOhm_m2": 0.6692, "perfect_crystal's_ballistic_conductance_per_fOhm_m2": 1.37, "percent_of_channels_reflected": 51.0, "program's_estimate_of_the_k_sum's_error_in_the_conductance_percent": 0.8}, "LAK": {"specific_resistance_fOhm_m2": 0.866, "conductance_per_fOhm_m2": 0.6254, "perfect_crystal's_ballistic_conductance_per_fOhm_m2": 1.37, "percent_of_channels_reflected": 54.2, "program's_estimate_of_the_k_sum's_error_in_the_conductance_percent": 0.9}}, "clean_boundary's_specific_resistance_fOhm_m2": {"r²SCAN": 0.655, "PBEsol": 0.622, "LAK": 0.697}, "added_resistance_fOhm_m2": {"r²SCAN": 0.151, "PBEsol": 0.141, "LAK": 0.169}, "added_as_percent_of_the_clean": {"r²SCAN": 23, "PBEsol": 23, "LAK": 24}, "agreement": "All 3 methods with a value have it raise the resistance, by 23% to 24%.", "in_r²SCAN": {"guest's_neighbours_within_1.25_times_its_shortest_bonds_A": {"Al": [2.52, 2.88, 2.88, 3.03, 3.03, 3.03], "Ru": [2.56, 2.57, 2.58, 2.58, 2.59, 2.65, 2.65]}, "widening_over_the_clean_boundary_A": -0.04, "grains'_slide_from_the_start_A": 0.05, "largest_change_in_a_distance_under_3.5_A_from_the_start_A": 0.05, "guest's_Bader_charge_e": -0.11}, "notes_on_the_results": {"doubts": ["In r²SCAN and PBEsol and LAK this cell or the clean one lacks the second, refined self-consistent run, so their difference is less sure."]}}, {"guests_per_nm2": 4.59, "guests'_spacing_along_their_rows_and_between_those_A": [4.2, 5.2], "doubts": ["Some of these results are doubtful; see the notes after them."], "results": {"r²SCAN": {"specific_resistance_fOhm_m2": 1.01, "conductance_per_fOhm_m2": 0.575, "perfect_crystal's_ballistic_conductance_per_fOhm_m2": 1.37, "percent_of_channels_reflected": 57.9, "program's_estimate_of_the_k_sum's_error_in_the_conductance_percent": 0.7}, "PBEsol": {"specific_resistance_fOhm_m2": 0.928, "conductance_per_fOhm_m2": 0.6026, "perfect_crystal's_ballistic_conductance_per_fOhm_m2": 1.37, "percent_of_channels_reflected": 55.9, "program's_estimate_of_the_k_sum's_error_in_the_conductance_percent": 0.7}, "LAK": {"specific_resistance_fOhm_m2": 1.12, "conductance_per_fOhm_m2": 0.5405, "perfect_crystal's_ballistic_conductance_per_fOhm_m2": 1.36, "percent_of_channels_reflected": 60.4, "program's_estimate_of_the_k_sum's_error_in_the_conductance_percent": 0.7}}, "clean_boundary's_specific_resistance_fOhm_m2": {"r²SCAN": 0.655, "PBEsol": 0.622, "LAK": 0.697}, "added_resistance_fOhm_m2": {"r²SCAN": 0.352, "PBEsol": 0.306, "LAK": 0.42}, "added_as_percent_of_the_clean": {"r²SCAN": 54, "PBEsol": 49, "LAK": 60}, "agreement": "All 3 methods with a value have it raise the resistance, by 49% to 60%.", "in_r²SCAN": {"guest's_neighbours_within_1.25_times_its_shortest_bonds_A": {"Al": [2.51, 2.77, 2.77, 3.04, 3.07, 3.07], "Ru": [2.58, 2.59, 2.59, 2.59, 2.62, 2.69, 2.69]}, "widening_over_the_clean_boundary_A": -0.07, "grains'_slide_from_the_start_A": 0.27, "largest_change_in_a_distance_under_3.5_A_from_the_start_A": 0.23, "guest's_Bader_charge_e": -0.15}, "notes_on_the_results": {"doubts": ["In r²SCAN and PBEsol and LAK this cell or the clean one lacks the second, refined self-consistent run, so their difference is less sure."]}}], "the_boundary": {"about": "In r²SCAN, for the clean boundary in the periodic bicrystal. A bond joins unlike atoms within 3.23 Å. An atom is disturbed if its neighbours lie, as a root mean square, over a tenth of the shortest bond from their places in either grain.", "lattice_constants_A": [2.983, 2.983, 2.983], "energy_J_m2": 0.633, "excess_volume_A3_per_A2": 0.14, "repeat's_area_A2": 21.8, "the_boundary's_plane_is": "a mirror", "disturbed_atoms_per_nm2": 27.5, "net_bonds_missing_per_nm2": 9.2, "shortest_distances_A": {"bicrystal": {"Al–Al": 2.72, "Al–Ru": 2.53, "Ru–Ru": 2.51}, "bulk": {"Al–Al": 2.98, "Al–Ru": 2.58, "Ru–Ru": 2.98}}}, "structure_at_4.59_guests_per_nm2": {"guest's_place_among_the_atoms_between_counted_from_0": 13, "repeat_in_the_plane_A": [[4.2186, 0.0, 0.0], [0.0, 5.1668, 0.0]], "lower_crystal": {"fills_the_heights_below_A": 4.335, "vectors_A": [[4.2186, 0.0, 0.0], [0.0, 5.1668, 0.0], [-2.1093, 1.7223, 1.2178]], "atoms_A": [["Ru", 3.164, 1.721, 6.161], ["Al", 3.164, 2.582, 8.597]]}, "atoms_between_A": [["Al", 1.055, 2.58, 4.944], ["Ru", 1.055, -0.002, 4.946], ["Al", 3.164, 4.306, 6.157], ["Ru", 3.164, 1.72, 6.166], ["Ru", 1.054, 3.445, 7.378], ["Al", 1.054, 0.87, 7.391], ["Ru", 3.164, 0.01, 8.585], ["Al", 3.164, 2.595, 8.597], ["Al", 1.054, 4.332, 9.787], ["Ru", 1.054, 1.773, 9.854], ["Al", 3.163, 0.888, 10.956], ["Ru", 3.164, 3.465, 11.05], ["Ru", 1.054, 0.074, 12.232], ["Cu", 1.054, 2.654, 12.319], ["Ru", 3.163, 1.438, 13.458], ["Al", 3.163, 4.017, 13.49], ["Ru", 1.054, 4.907, 14.726], ["Al", 1.054, 2.297, 14.807], ["Ru", 3.163, 3.209, 15.918], ["Al", 3.163, 0.618, 15.955], ["Ru", 1.054, 1.432, 17.18], ["Al", 1.054, 4.008, 17.207], ["Al", 3.163, 2.311, 18.379], ["Ru", 3.163, 4.89, 18.385], ["Ru", 1.054, 3.154, 19.619], ["Al", 1.054, 0.573, 19.613], ["Al", 3.163, 4.036, 20.823], ["Ru", 3.163, 1.451, 20.828], ["Al", 1.054, 2.308, 22.052], ["Ru", 1.054, 4.894, 22.048]], "upper_crystal": {"fills_the_heights_above_A": 22.657, "vectors_A": [[-4.2186, 0.0, 0.0], [0.0, -5.1668, 0.0], [2.1093, -1.7223, 1.2178]], "atoms_A": [["Ru", 1.054, 1.456, 17.177], ["Al", 1.054, 0.595, 19.613]]}}, "notes_on_the_results": {"doubts": ["The dilute search set a lower form aside, since the host changed in it or the guest left."]}, "run_times": ["r²SCAN relaxation between two leads, in our DFT code (54 atoms): 11 s on one H200.", "r²SCAN relaxation of a bicrystal and its third vector, in our DFT code, 2 runs (88 to 176 atoms): 47 to 91 s each on 32 vCPUs (AMD EPYC).", "r²SCAN relaxation of a bicrystal and its third vector, in our DFT code, 2 runs (88 to 176 atoms): 8 to 10 s each on one H200.", "r²SCAN relaxation between two leads, in our DFT code, 2 runs (108 to 216 atoms): 14 to 17 s each on one H100.", "r²SCAN transmission in our DFT code, 3 runs (78 to 312 atoms): 50 to 188 s each on one H100.", "PBEsol transmission in our DFT code, 3 runs (78 to 312 atoms): 66 to 204 s each on one H100.", "LAK transmission in our DFT code, 3 runs (78 to 312 atoms): 72 to 303 s each on one H100.", "r²SCAN transmission in our DFT code (78 atoms): 172 s on 32 vCPUs (AMD EPYC).", "PBEsol transmission in our DFT code (78 atoms): 388 s on 32 vCPUs (Intel Xeon).", "LAK transmission in our DFT code (78 atoms): 343 s on 32 vCPUs (Intel Xeon).", "r²SCAN relaxation of a bicrystal and its third vector, in our DFT code, 2 runs (44 atoms): 29 to 92 s each on 16 vCPUs (AMD EPYC).", "r²SCAN relaxation between two leads, in our DFT code (54 atoms): 71 s on 32 vCPUs (Intel Xeon)."]}